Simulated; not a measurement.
{"formula": "WPt2", "space_group": "Cmcm", "property": "optical response and colour of a metal", "method": {"name": "r²SCAN", "program": "dft", "known_error": "In our tests on 21 metals, its reflectance near 633 nm missed the measured one by 4 percentage points in the median, but by 19 to 28 in copper, TiN and AuAl₂, and in an earlier test by 38 in VN."}, "notes": ["The spectrum is that of independent particles, without local fields or spin–orbit coupling. The free electrons' damping isn't calculated, but taken as 0.1 eV. The transitions between bands are smeared by 0.1 eV, and their lifetimes, which would smooth peaks and dips, are left out.", "A reflectance is a flat surface's at normal incidence, and the colour is that of its mirror reflection in daylight. They and ε are means over polarisations. The film is free-standing and has that mean ε, and the sunlight is AM1.5G. The sphere is far smaller than the wavelength, and a value for a range is a mean over photon energy. The dip is the lowest clear local minimum from 390 to 750 nm, and its place is only rough.", "The lowest plasmon is taken as the first energy at which ε₁ rises through zero with an ε₂ under 2, or under 5 if that zero is sharp."], "caution": "The crystal's structure or ground state is in some doubt; see the notes after the results.", "values": {"unscreened_plasma_energy_of_free_electrons_eV": 4.02, "least_unscreened_plasma_energy_over_polarisations_eV": 2.51, "polarisation_of_plasmon_and_onset": "along c", "lowest_plasmon_eV": null, "interband_onset_eV": null, "reflectance_percent": {"450 nm": 61, "550 nm": 57, "633 nm": 55, "650 nm": 55}, "permittivity_at_633_nm": {"ε1": 19, "ε2": 28}, "dip_in_reflectance": {"wavelength_nm": 670, "reflectance_percent": 54}, "interband_ε2": {"0.5 eV": 46, "0.75 eV": 33, "1 eV": 27, "1.25 eV": 26, "1.5 eV": 30, "2 eV": 28, "3 eV": 32, "5 eV": 12}, "colour_CIELAB": {"L*": 80, "a*": -1, "b*": -3, "C*": 3}, "sunlight_absorbed_by_an_opaque_piece_percent": 42, "daylight_through_a_10_nm_film_percent": 12, "width_of_hyperbolic_range_eV": 0.0, "absorption_of_a_small_sphere_in_water_um2_per_um3": {"400 to 700 nm": 6.7, "700 to 1350 nm": 3.2}, "mean_interband_ε2_from_800_to_2500_nm": 30}, "structure": {"cell": {"a": 8.317, "b": 4.836, "c": 4.538}, "sites": [["W", "4c", 0, 0.1797, 0.25], ["Pt", "8g", 0.1643, 0.6771, 0.25]], "relaxed_in": "r²SCAN", "starting_structure": "a calculated one from the Alexandria database"}, "ground_state": {"method": "r²SCAN", "program": "dft", "energy_above_hull_meV_per_atom": 5, "magnetic_order": "none"}, "notes_on_the_results": {"notes": ["The free electrons' plasma energy is 4.02 eV (2.5 along a, 3.5 along b and 5.5 along c). The plasmon is given for light polarised along c, where the crystal conducts best. That polarisation's ε₁ first rises through zero at 1.37 eV, but with an ε₂ of 27 that is too damped to count as a plasmon. That polarisation has no plasmon up to 24 eV.", "Up to 8 eV, the mean ε₂ of the transitions between bands has a local peak of 37 at 2.5 eV. For light polarised along c, the ε₂ of the transitions between bands is already over 1 at 0.3 eV, the lowest energy that is looked at, so no onset is given.", "The absorption of a small sphere of it in water has no strong, clear peak between 0.5 and 5 eV, but rises to 42 μm² per μm³ by 5 eV. The sphere's plasmon needs ε₁ near −3.5 and a small ε₂.", "From 0.33 eV to 1.37 eV, ε₁ is negative for one polarisation and positive for another, and that is the widest of several such stretches. But to count as hyperbolic it has to be larger in size than ε₂ in both, and no such range is 0.05 eV wide. Within that stretch it comes nearest at 0.64 eV, where ε is 24 + 30i along a, 19 + 22i along b and −64 + 74i along c.", "The remaining notes are on the crystal's structure and ground state.", "The crystal lies 5 meV per atom above another structure of this formula, one from the Materials Project in space group Immm."]}, "run_times": {"this_property": ["r²SCAN single point with independent-particle optics (6 atoms, 672 k-points, 336-point k-mesh for the optics, 110 bands, k·p interpolation between the k-points): 59 s on 4 vCPUs (AMD EPYC)."]}}